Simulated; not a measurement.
{"formula": "Sr2YbOsO6", "space_group": "P2_1/c", "property": "band gap", "method": {"name": "HSE06, without phonons or spin–orbit coupling", "program": "dft", "known_error": "In our one test on a magnet of a 4d or 5d metal HSE06's gap was about 2 eV wider than the measured one, and in 44 magnetic insulators of 3d metals it missed by 0.7 eV on average."}, "notes": ["Spin–orbit coupling, which is left out, splits a partly filled f shell, and may change this gap markedly.", "Coordinates of k are in the reciprocal axes of the conventional cell.", "The remaining notes are on the crystal's structure and ground state.", "r²SCAN binds trivalent Yb too weakly, by about 0.6 eV for each Yb atom beyond its usual error, and divalent YbCl₂ by 0.4, in our tests against measurement. It also puts Yb's filled 4f levels too high, which narrows the gap of a compound of divalent Yb or closes it.", "The magnetic orders were compared without spin–orbit coupling, which is strong on Os, and can change which is lowest.", "r²SCAN can choose the wrong magnetic order, or give one to a crystal that really has none."], "caution": "Some of these results are doubtful; see the notes after them.", "values": {"band_gap_eV": 2.14, "gap_type": "indirect", "valence_top_at": "zone-boundary point k = (0.5, 0.5, 0)", "conduction_bottom_at": "zone-boundary point k = (0, 0, 0.5)", "least_direct_gap_eV": 2.37, "least_direct_gap_at": "zone-boundary point k = (0, 0, 0.5)", "band_gap_with_spin_orbit_eV": null}, "structure": {"cell": {"a": 5.749, "b": 5.782, "c": 9.957, "beta": 125.15}, "sites": [["Sr", "4e", 0.2568, 0.0308, 0.7505], ["Yb", "2a", 0, 0, 0], ["Os", "2d", 0.5, 0, 0.5], ["O", "4e", 0.1961, 0.0146, 0.2644], ["O", "4e", 0.2665, 0.7029, 0.0353], ["O", "4e", 0.3351, 0.2301, 0.036]], "relaxed_in": "r²SCAN", "starting_structure": "a guess, made by putting other elements into another crystal's structure, and relaxing or resizing it with learned potentials"}, "ground_state": {"method": "r²SCAN", "program": "dft", "energy_above_hull_meV_per_atom": 0, "band_gap_eV": 0.23, "band_gap_with_spin_orbit_eV": 0.25, "magnetic_order": "antiferromagnetic"}, "notes_on_the_results": {"notes": ["HSE06 can hold up moments and open a false gap in a compound of a 4d or 5d metal that is really a metal, as many ruthenates and molybdates are.", "HSE06 with spin–orbit coupling isn't set up here for magnets. The change that the coupling makes in r²SCAN would leave a gap of 2.15 eV, but what it does to this partly filled shell there needn't hold in HSE06."]}, "run_times": {"this_property": ["HSE06 single point with band energies (20 atoms, 36 k-points, bands at 7 k-points, spin-polarised): 36 min on 16 vCPUs (Intel Xeon)."]}}